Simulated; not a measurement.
{"formula": "BaEu2ZnO5", "space_group": "Pnma", "property": "relaxed structure and ground state", "method": {"name": "HSEsol", "program": "dft", "in_general": "The crystal is relaxed with density functional theory in a plane-wave PAW code, using HSEsol, a hybrid of PBEsol with a quarter of exact exchange at short range, with spin. DFT starts from a learned potential's guess (PET-MAD or PET-OMat) where that lies near the starting structure, and from the starting structure too where the guess goes far. A few collinear magnetic orders are tried wherever a moment survives, and the relaxation keeps the starting symmetry unless such an order lowers it. All this is at 0 K, for perfectly ordered crystals, without zero-point energy, spin–orbit coupling, a Hubbard U or long-range dispersion forces. Here r²SCAN relaxes each crystal first and searches its magnetic orders. HSEsol then relaxes it again on a coarser k-mesh, and its energy is corrected to the usual mesh by the change that r²SCAN shows between the two. In HSE06, where we tested it, that leaves an error of about 2 meV per atom in an insulator, and up to 20 in a metal. Where both functionals give a crystal no moments and a gap of over 0.15 eV, and r²SCAN shows that the coarser mesh displaces its structure, that is corrected in the same way.", "caveats": ["HSEsol keeps HSE06's screening length, which HSE06's authors chose partly by its agreement with 13 solids' measured band gaps, and this crystal may have been among them."]}, "notes": ["Eu's 4f electrons are in the valence. Functionals often place such levels poorly, and we haven't tested HSEsol on them."], "caution": "Some of these results are doubtful; see the notes after them.", "values": {"volume_Å3_per_atom": 13.99, "density_g_per_cm3": 7.74, "formation_energy_eV_per_atom": -2.692, "band_gap_eV": 3.15, "least_direct_gap_eV": 3.15, "magnetic_order": "antiferromagnetic", "net_spin_moment_μB_per_formula_unit": 0.0, "largest_atomic_spin_moment_μB": 5.89}, "structure": {"cell": {"a": 12.387, "b": 5.717, "c": 7.114}, "sites": [["Ba", "4c", 0.0997, 0.25, 0.0744], ["Eu", "4c", 0.2086, 0.25, 0.618], ["Eu", "4c", 0.4259, 0.25, 0.8969], ["Zn", "4c", 0.3502, 0.25, 0.3073], ["O", "4c", 0.4018, 0.25, 0.5677], ["O", "8d", 0.0657, 0.5048, 0.6674], ["O", "8d", 0.2249, 0.0037, 0.354]], "relaxed_in": "HSEsol", "starting_structure": "a measured one from the Crystallography Open Database", "before_relaxation": {"space_group": "Pnma", "cell": {"a": 12.536, "b": 5.791, "c": 7.179}, "sites": [["Ba", "4c", 0.0991, 0.25, 0.0762], ["Eu", "4c", 0.2075, 0.25, 0.6182], ["Eu", "4c", 0.4253, 0.25, 0.8977], ["Zn", "4c", 0.3503, 0.25, 0.3092], ["O", "4c", 0.4022, 0.25, 0.5833], ["O", "8d", 0.0632, 0.5052, 0.6662], ["O", "8d", 0.2216, 0.0025, 0.353]]}}, "measured": ["Measured at an unlisted temperature: a = 12.536 Å, b = 5.791 Å and c = 7.179 Å (Kaduk et al., Journal of Research of the National Institute of Standards and Technology, 1999; COD 1521348). The relaxed volume is 3.3% smaller. In the measured cell, the relaxed fractional coordinates put every atom within 0.12 Å of its measured place."], "notes_on_the_results": {"notes": ["Relaxed BaEu₂ZnO₅: space group Pnma, 36 atoms in the primitive cell, 13.99 Å³ per atom, 7.74 g/cm³", "Neighbours: Ba has 11 O at 2.65 to 3.27 Å and 1 Zn at 3.20 Å. Eu1 and Eu2 have 7 O at 2.31 to 2.42 Å and 1 Zn at 2.82 to 3.07 Å. Zn has 5 O (1 at 1.96, 2 at 2.01 and 2 at 2.12 Å) and 2 Eu at 2.82 and 3.07 Å [ZnO₅ square pyramid]. O1 has 1 Zn at 1.96 Å, 2 Eu at 2.36 and 2.42 Å and 3 Ba (1 at 2.65 and 2 at 2.86 Å). O2 and O3 have 1 Zn at 2.01 to 2.12 Å, 3 Eu at 2.31 to 2.39 Å and 2 Ba at 2.89 to 3.27 Å. The shortest Eu–Eu distance is 3.34 Å, Ba–Eu 3.52 Å and Ba–Ba 3.92 Å.", "Formation energy: −2.692 eV per atom, from bcc Ba (space group Im-3m), distorted bcc Eu (space group Cmme, antiferromagnetic in the lowest state that our search found in HSEsol), hcp Zn (space group P6_3/mmc) and O₂ molecules.", "A moment of about 6 μB marks Eu as trivalent, or nearly so. The real trivalent ion has no moment in its ground state, since its orbital moment, which is left out here, cancels its spin. Functionals also tend to put its one empty majority-spin 4f level too low, which can make a gap far too narrow.", "Magnetism: antiferromagnetic, with no net moment. Spins are opposed in all of the Eu1–Eu2 pairs at 3.34 Å and in none at 3.50 Å. The pairs that O bridges at over 140° are Eu–O–Eu at 4.68 Å (164°), half opposed. The moments within atomic spheres, whose radii are about 0.4 of each atom's shortest bond and so grow with it, are Eu1 ±5.89, Eu2 ±5.89 μB. r²SCAN searched the magnetic orders from 52 collinear starts, and its best with opposed spins was then relaxed in HSEsol, as were parallel spins. In HSEsol it lies 1.8 meV per Eu below them. In r²SCAN itself, the best order with opposed spins lies 1.1 meV per Eu above parallel spins.", "r²SCAN had relaxed the crystal to 14.47 Å³ per atom.", "Band gap (HSEsol): 3.15 eV, direct. That is in the zone of the magnetic cell, which is twice as large as the crystal's primitive cell and folds its bands. On this structure r²SCAN's gap is 0.44 eV, and direct."], "on_the_method": {"caveats": ["A moment of about 6 μB marks Eu as trivalent, or nearly so. The real trivalent ion has no moment in its ground state, since its orbital moment, which is left out here, cancels its spin. Functionals also tend to put its one empty majority-spin 4f level too low, which can make a gap far too narrow."]}}, "run_times": {"this_calculation": ["The learned potential PET-OMat, first guess at the structure, which DFT may not use (36 atoms): 14 s on 4 vCPUs (AMD EPYC).", "r²SCAN single point, 3 runs (spin-polarised): from 25 s (36 atoms, 4 k-points) to 56 s (36 atoms, 16 k-points) on 4 vCPUs (AMD EPYC), summing to 2.0 min.", "r²SCAN single point, 61 runs (spin-polarised): from 11 s (36 atoms, 24 k-points, light settings) to 2.0 min (72 atoms, 48 k-points) on 16 vCPUs, summing to 29 min.", "r²SCAN relaxation (36 atoms, 40 k-points, spin-polarised, 5 steps): 41 s on 16 vCPUs (AMD EPYC).", "HSEsol single point, 2 runs (36 atoms, 4 k-points, spin-polarised): 6.4 to 9.1 min each on 16 vCPUs.", "HSEsol single point, 2 runs (72 atoms, 2 k-points, spin-polarised): 16 to 23 min each on 32 vCPUs (AMD EPYC).", "PBEsol+U single point, 4 runs (spin-polarised): from 21 s (36 atoms, 6 k-points) to 44 s (72 atoms, 4 k-points) on 4 vCPUs (AMD EPYC), summing to 2.1 min.", "PBEsol+U search for the lowest filling of the orbitals (36 atoms, 6 k-points, spin-polarised, light settings): 6.0 min on 4 vCPUs (AMD EPYC).", "PBEsol+U search for the lowest filling of the orbitals (72 atoms, 4 k-points, spin-polarised, light settings): 4.4 min on 16 vCPUs (AMD EPYC).", "HSEsol relaxation (72 atoms, 2 k-points, spin-polarised, 9 steps): 3.4 h on 32 vCPUs (Intel Xeon).", "HSEsol relaxation (36 atoms, 4 k-points, spin-polarised, 7 steps): 73 min on 16 vCPUs (Intel Xeon).", "r²SCAN single point with band energies, 2 runs (72 atoms, 48 k-points, spin-polarised): 1.9 min (bands at 19 k-points) and 4.0 min (bands at 76 k-points) on 16 vCPUs (AMD EPYC).", "HSEsol single point with band energies (72 atoms, 4 k-points, bands at 1 k-point, spin-polarised): 19 min on 32 vCPUs (AMD EPYC).", "Together these used 176 vCPU-hours."]}}